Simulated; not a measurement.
{"formula": "Na4PmTb3S8", "space_group": "R-3m", "property": "refractive index and optical absorption", "method": {"name": "r²SCAN by independent particles, moved to HSE06's gap, without excitons, local fields, phonons or spin–orbit coupling", "program": "our DFT code", "known_error": "We have no test with 4f electrons held in the core, and in our tests on 54 other crystals with direct gaps over 1.2 eV, it missed the refractive index measured below the gap by 3% on average."}, "notes": ["The 4f electrons of Pm and Tb are held in the core, so every transition from or to them is missing, and the real crystal can absorb light below these onsets.", "The onsets share the error of HSE06's gap. In our tests on six semiconductors with 4f electrons in the core, HSE06's gap was narrower than the measured one, mostly an edge of absorption, by 0.35 eV on average and by up to 0.6.", "The remaining notes are on the crystal's structure and ground state.", "Pm and Tb are calculated as trivalent, with their 4f electrons held in the core, so those moments and levels are left out. Their PAW files are pslibrary's, regenerated with an added f projector that was set by agreement with VASP.", "The gap in r²SCAN is usually too narrow, but the 4f levels that are left out, above all Pr's and Tb's, can really lie inside a wide gap, and make the real one narrower still."], "structure": {"cell": {"a": 8.033, "c": 19.873}, "sites": [["Na", "3a", 0, 0, 0], ["Na", "9e", 0.5, 0, 0], ["Pm", "3b", 0, 0, 0.5], ["Tb", "9d", 0.5, 0, 0.5], ["S", "6c", 0, 0, 0.2428], ["S", "18h", 0.1641, 0.8359, 0.0896]], "relaxed_in": "r²SCAN", "starting_structure": "a calculated one from the Alexandria database"}, "values": {"refractive_index_at_long_wavelengths": 2.23, "electronic_permittivity": 4.97, "refractive_index_at_589_nm": 2.34, "refractive_index_at_589_nm_by_polarisation": {"across c": 2.39, "along c": 2.24}, "birefringence_at_long_wavelengths": 0.12, "birefringence_at_589_nm": 0.149, "abbe_number": 15, "onset_of_direct_absorption_at_1_per_μm_eV": 3.84, "onset_above_band_gap_eV": 0.7, "onset_of_direct_absorption_at_10_per_μm_eV": 3.92, "direct_absorption_at_589_nm_per_μm": 0, "efficiency_of_an_ideal_solar_cell_0.5_μm_thick_by_direct_absorption_percent": 0.3}, "ground_state": {"method": "r²SCAN", "program": "our DFT code", "energy_above_hull_meV_per_atom": 2, "magnetic_order_without_4f_moments": "none"}, "notes_on_the_results": {"notes": ["Every transition is moved up by 0.54 eV, which makes the least direct gap 3.14 eV, as in HSE06. That is also its band gap. The calculated cell is nearly 4 copies of a smaller one, whose bands it folds together, so the least direct gap here may be an indirect gap of that smaller cell.", "The transition across r²SCAN's least direct gap, at Γ in this cell's folded zone, is weak: its Kane energy 2|p|²/m is 0.01 eV, as a mean over polarisations (0.01 across c and 0.00 along c). Several states lie at each end, and the Kane energy is summed over those at one end. The first transition at that point whose mean Kane energy is 1 eV or more lies 0.72 eV higher.", "Direct absorption that is under 1 per μm, but can still matter in a thick piece, begins at the least direct gap of 3.14 eV.", "The polarisations' onsets lie close together: their spread, from where one reaches 1 per μm to where all do, is 0.02 eV.", "Up to 10 eV, the mean ε₂, smoothed by 0.1 eV, has peaks of 8.4 at 4.5 eV and 9.7 at 7.2 eV.", "Sunlight (AM1.5G) offers 1.2 mA/cm² above the band gap of 3.14 eV, of which a film 500 nm thick on a mirror, with no reflection at its front, absorbs 0.1. With only the radiative loss of a perfect absorber with that gap, a film's efficiency would be 0.3%."]}, "run_times": {"this_property": ["Our DFT code, HSE06 single point with band energies (16 atoms, 3×3×3 k-mesh, bands at 3 k-points): 96 s on 16 vCPUs (Intel Xeon).", "Our DFT code, r²SCAN single point with independent-particle optics (16 atoms, 4×4×4 k-mesh, 153 bands, k·p interpolation between the k-points): 2.8 min on 4 vCPUs (Intel Xeon).", "Our DFT code, r²SCAN single point with independent-particle optics (16 atoms, 4×4×4 k-mesh, 1 k-point for the optics, 52 empty bands): 38 s on 4 vCPUs (Intel Xeon).", "Together these used 39 vCPU-minutes."]}}